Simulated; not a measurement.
{"formula": "CoPdP2O7", "space_group": "C2", "property": "magnetic ordering temperature, exchange couplings and magnons", "method": {"name": "r²SCAN+U (U = 2.3 eV on Co) fit to collinear orders' energies, with a classical Monte Carlo", "program": "The DFT code and UppASD 6.0.2", "known_error": "On oxides and fluorides with a U it was mostly too low, and came within a quarter of the measured ordering temperature for 7 of 9 in our first test but only 1 of 11 in a second, where it gave 0.1 to 2 times the measured one, and it was far too high for a ferromagnetic iodide."}, "notes": ["These values belong to the calculated collinear order, which may well not be the real one, and another order would have others.", "The couplings are from the energies of collinear orders, with the relaxed crystal held. 10 runs were made, in cells of up to 22 atoms. The k-meshes have 72 to 96 points.", "They are fitted to E = −Σ J e·e over pairs of unit vectors, so a positive J favours parallel spins. There are 5 couplings, out to 7.1 Å, which take in those of longer bonds. They have as many terms as there are energies, so nothing tests the fit.", "The model leaves out anisotropy, which can hold a collinear order against a small gain.", "The Curie–Weiss temperature is much rougher than an ordering temperature, and can have the wrong sign where couplings compete.", "A coupling's neighbours are the number of such pairs that an atom of its first site has, on average.", "With the same couplings, quantum spins S would have mean-field and Curie–Weiss temperatures (S + 1)/S times as large as these classical ones.", "With a U the couplings and magnons may still be too strong. Classical spins order too low, which can hide that in the temperature.", "The remaining notes are on the crystal's structure and ground state.", "In our tests on oxides, the gap in r²SCAN with a U missed measured ones by 0.5 eV on average, and was about as often too wide as too narrow.", "r²SCAN+U can choose the wrong magnetic order, or give one to a crystal that really has none."], "caution": "Some of these results are doubtful; see the notes after them.", "values": {"neel_temperature_K": null, "mean_field_temperature_K": null, "curie_weiss_temperature_K": -20, "model_keeps_the_order": false, "magnon_bandwidth_meV": null, "mean_spins_with_what_they_induce_μB": {"Co": 3.0}, "chief_couplings": [{"pair": "Co–Co", "distance_Å": 4.57, "neighbours": 2, "spins": "opposed", "J_meV": 0.01}, {"pair": "Co–Co", "distance_Å": 5.46, "neighbours": 4, "spins": "parallel", "J_meV": 0.03}, {"pair": "Co–Co", "distance_Å": 6.4, "neighbours": 4, "spins": "opposed", "J_meV": -1.25}, {"pair": "Co–Co", "distance_Å": 6.96, "neighbours": 2, "spins": "parallel", "J_meV": -0.06}, {"pair": "Co–Co", "distance_Å": 7.07, "neighbours": 2, "spins": "opposed", "J_meV": -0.04}]}, "structure": {"cell": {"a": 6.957, "b": 8.409, "c": 4.569, "beta": 107.74}, "sites": [["Co", "2a", 0, 0, 0], ["Pd", "2a", 0, 0.6241, 0], ["P", "4c", 0.1935, 0.3226, 0.414], ["O", "2b", 0, 0.3786, 0.5], ["O", "4c", 0.1352, 0.8154, 0.2771], ["O", "4c", 0.1673, 0.1636, 0.2647], ["O", "4c", 0.223, 0.4608, 0.2116]], "relaxed_in": "r²SCAN+U (U = 2.3 eV on Co)", "starting_structure": "a calculated one from the Open Quantum Materials Database"}, "ground_state": {"method": "r²SCAN+U", "program": "dft", "energy_above_hull_meV_per_atom": 60, "magnetic_order": "antiferromagnetic"}, "notes_on_the_results": {"notes": ["All of one atom's couplings add up to: Co +5.03 meV. In such a sum each counts as positive where it favours this order. In the model, parallel spins lie 5.0 meV per spin above this order, with the structure held.", "Cooled in UppASD, the model ends in a spiral or canted state, 0.05 meV per spin below this order. That gain is 2.1% of the cooled state's energy. In that state the Co–Co pairs at 5.46 Å that are parallel in this order have a mean cosine of +0.31, and the Co–Co pairs at 6.96 Å that are parallel in this order have a mean cosine of −0.81.", "In a classical Monte Carlo (UppASD) the cooled state orders at 11 K, against 20 K in mean field. Since that state isn't the collinear order that was calculated, neither of its temperatures is given as a value."]}, "run_times": {"this_property": ["r²SCAN+U single point, 10 runs (22 atoms, spin-polarised): from 15 s to 88 s (both of those: 72 k-points) on 16 vCPUs (AMD EPYC), summing to 5.2 min.", "UppASD, classical Heisenberg Monte Carlo temperature scan with the model's ground state (2 spins and 14 couplings per cell, supercells of some thousands of spins): 38 s on 16 vCPUs (AMD EPYC).", "Together these used 94 vCPU-minutes."]}}